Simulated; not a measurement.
{"formula": "Sr2CaAlO4F", "space_group": "Fmmm", "property": "large polarons", "method": {"name": "r²SCAN, by Fröhlich's model and Feynman's solution of it, from the band masses, the Born charges and the vibrations at Γ", "program": "dft", "known_error": "In our tests on six simple semiconductors and halides, the electrons' coupling lay within 20% of the value that follows from measurements in five (listed by Devreese, arXiv:cond-mat/0004497) and was half of it in CuCl (whose measured phonon we took from memory), and holes, edges of d or f bands and compounds of Pb, Bi or Po weren't tested."}, "notes": ["Masses are in electron masses, at the polar phonons' energy from each band edge, and α is the Fröhlich coupling. The model leaves out short-range forces, which can trap a carrier whatever its α.", "Here k is in the reciprocal vectors of the cell that is given.", "The remaining notes are on the crystal's structure and ground state.", "The gap in r²SCAN is typically 20 to 30% too narrow, by our tests."], "caution": "Some of these results are doubtful; see the notes after them.", "structure": {"cell": {"a": 9.25, "b": 9.504, "c": 10.973}, "sites": [["Sr", "8f", 0.25, 0.25, 0.25], ["Sr", "8h", 0, 0.1674, 0], ["Ca", "8g", 0.3316, 0, 0], ["Al", "8i", 0, 0, 0.2496], ["O", "16m", 0, 0.1404, 0.3543], ["O", "16n", 0.1475, 0, 0.1455], ["F", "8e", 0.25, 0.25, 0]], "relaxed_in": "r²SCAN", "starting_structure": "a calculated one from the Materials Project"}, "values": {"electron_frohlich_coupling": 2.64, "electron_polaron_binding_meV": 150, "electron_polaron_mass_m_e": 0.74, "hole_frohlich_coupling": null, "hole_polaron_binding_meV": null, "hole_polaron_mass_m_e": null, "mean_longitudinal_polar_phonon_meV": 55}, "ground_state": {"method": "r²SCAN", "program": "dft", "energy_above_hull_meV_per_atom": 15, "magnetic_order": "none"}, "notes_on_the_results": {"notes": ["ε∞ is 3.21 and ε₀ is 15.8, and 1/ε∞ − 1/ε₀, as a mean over directions, is 0.249. The longitudinal polar modes that screen most lie between 39 and 101 meV.", "Electrons, at Γ: the conductivity mass is 0.43, and α uses ⟨√m⟩² = 0.43. Summed over the polar modes, α is 2.64, and with a mean phonon of 55 meV the length √(ħ/2mω) is 12.7 Å. The polaron is bound by 150 meV, and its mass is 0.74.", "Holes, at the zone-boundary point k = (1, 0, 0): the conductivity mass is 2.2, and α uses ⟨√m⟩² = 2.6. Summed over the polar modes, α is 6.52, and with a mean phonon of 54 meV the length √(ħ/2mω) is 5.2 Å. The polaron is bound by 404 meV, and its mass is 77. With the band's anisotropy, the coupling is taken to add to the polaron's mass as α = 8.15 would in a round band. By direction and band, the masses run from about 1.4 to 13 or more, so one mass stands for them only roughly. The polaron's binding and mass are unsure, since so strongly coupled a carrier may well trap itself and hop, which a large polaron's model doesn't describe. None of these numbers for the holes counts as a value, since in r²SCAN another valley at the zone-boundary point k = (0, 1, 0), or a flat stretch of the band, lies within 0.05 eV of their edge, and the model leaves that out."]}, "run_times": {"this_property": ["r²SCAN DFPT Γ-point phonons, permittivity and Born charges with their ground state (18 atoms, 4×4×4 k-mesh, further k-points of its own for the field's response): 73 s on 16 vCPUs (Intel Xeon).", "r²SCAN single point with band energies, 2 runs (18 atoms, 4×4×4 k-mesh, bands at 56 k-points): 7 to 9 s each on 16 vCPUs (AMD EPYC).", "r²SCAN single point with band energies, 2 runs (18 atoms, 4×4×4 k-mesh): 15 s (bands at 4 k-points) and 32 s (bands at 19 k-points) on 4 vCPUs (Intel Xeon).", "Together these used 27 vCPU-minutes."]}}